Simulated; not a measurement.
{"formula": "Sc2VGaN", "space_group": "P4/mmm", "property": "Bader charges", "method": {"name": "r²SCAN, with Bader's analysis of the density", "program": "our DFT code", "known_error": "In our tests on over 100 crystals, our DFT code's and VASP's mean charges of an element differed by 0.01 e in the median, and by about 0.3 e at most, in perchlorates, where our DFT code's match a calculation with all the electrons."}, "notes": ["A Bader charge is not an oxidation state: in a salt it's usually smaller, and in an alloy it also counts how the atoms share the space.", "Our own script averages the atoms' charges, and gives any maximum of the density on a bond between two like atoms of a non-metal or metalloid to those atoms.", "Electrons between the atoms, as in an electride, count as an atom's unless the density has a maximum there.", "The remaining notes are on the crystal's structure and ground state.", "r²SCAN can give a metal moments that are too large, or that the real one lacks, and can choose the wrong order."], "structure": {"cell": {"a": 4.358, "c": 4.045}, "sites": [["Sc", "2e", 0, 0.5, 0.5], ["V", "1a", 0, 0, 0], ["Ga", "1c", 0.5, 0.5, 0], ["N", "1b", 0, 0, 0.5]], "relaxed_in": "r²SCAN", "starting_structure": "a calculated one from the Alexandria database"}, "values": {"mean_charges_e": {"Sc": 1.53, "V": 0.79, "Ga": -1.86, "N": -1.98}, "mean_basin_volumes_Å3": {"Sc": 10.9, "V": 13.9, "Ga": 28.6, "N": 12.6}}, "ground_state": {"method": "r²SCAN", "program": "our DFT code", "energy_above_hull_meV_per_atom": 72, "magnetic_order": "antiferromagnetic"}, "run_times": {"this_property": ["Our DFT code, r²SCAN single point with Bader charges (10 atoms, 768 k-points, spin-polarised): 18 s on 16 vCPUs (AMD EPYC)."]}}